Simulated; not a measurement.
{"formula": "KPu2Br5", "space_group": "Immm", "property": "refractive index and optical absorption", "method": {"name": "r²SCAN+rVV10 by independent particles, moved to HSE06's gap, without excitons, local fields, phonons or spin–orbit coupling", "program": "dft", "known_error": "We have no test on magnets, and in our tests on 54 other crystals with direct gaps over 1.2 eV, it missed the refractive index measured below the gap by 3% on average."}, "notes": ["In a magnet one shift for all transitions is crude, and those within an ion's own shell, which colour many such crystals, are missing. With Pu, spin–orbit coupling could lower the edge by anything from almost nothing to about 1.2 eV, and no value from this spectrum is corrected for that. If p, d or f levels of Pu form a band edge, spin–orbit coupling mixes them, which can brighten a weak or forbidden transition, though not one that parity forbids, and can shrink the spread between polarisations. r²SCAN+rVV10 misplaces the f levels of Pu, so the transitions from or to them are unreliable.", "Spin–orbit coupling, which is left out, splits a partly filled f shell, and may change the gap and this spectrum markedly.", "The onsets share the error of HSE06's gap. We have no test on such magnets, and in our tests on four magnetic dioxides of actinides HSE06 missed the measured gap by 0.3 eV on average.", "The remaining notes are on the crystal's structure and ground state.", "A partly filled 5f shell has several states in r²SCAN, and a calculation can end in one that is up to 0.1 eV per atom above the lowest, with another gap and another ranking of the magnetic orders. In our tests, r²SCAN put plutonium's dihalides, Pu₂Cl₅ and Pu₂Br₅ 50 to 150 meV per atom below mixtures of the metal and the trihalide. That is doubtful, since a study of the phase diagram of Pu and PuCl₃ found no lower chloride (Los Alamos report LADC-5728).", "r²SCAN puts the filled 5f levels of plutonium too high and the empty ones too low, so the real gap may be much wider than r²SCAN's, as it was by 1.5 to 2 eV in our tests of three dioxides.", "With spin–orbit coupling a gap in r²SCAN+rVV10 is usually too narrow, so it needn't be nearer the real one than the gap without.", "r²SCAN+rVV10 can choose the wrong magnetic order, or give one to a crystal that really has none."], "caution": "Some of these results are doubtful; see the notes after them.", "structure": {"cell": {"a": 3.875, "b": 8.143, "c": 15.319}, "sites": [["K", "2a", 0, 0, 0], ["Pu", "4j", 0.5, 0, 0.3098], ["Br", "2d", 0.5, 0, 0.5], ["Br", "8l", 0, 0.2837, 0.3534]], "relaxed_in": "r²SCAN+rVV10", "starting_structure": "a calculated one from the Alexandria database"}, "values": {"refractive_index_at_long_wavelengths": 2.75, "electronic_permittivity": 7.54, "refractive_index_at_589_nm": 1.86, "refractive_index_at_589_nm_by_polarisation": {"along a": 0.98, "along b": 2.18, "along c": 2.17}, "birefringence_at_long_wavelengths": 1.405, "birefringence_at_589_nm": 1.221, "abbe_number": null, "onset_of_direct_absorption_at_1_per_μm_eV": 0.77, "onset_above_band_gap_eV": 0.02, "onset_of_direct_absorption_at_10_per_μm_eV": 0.83, "direct_absorption_at_589_nm_per_μm": 3.1, "efficiency_of_an_ideal_solar_cell_0.5_μm_thick_by_direct_absorption_percent": 24.5}, "ground_state": {"method": "r²SCAN+rVV10", "program": "dft", "energy_above_hull_meV_per_atom": 15, "magnetic_order": "antiferromagnetic", "kind_of_order_is_decided_in_this_method": false}, "notes_on_the_results": {"notes": ["Every transition is moved up by 0.17 eV, which makes the least direct gap 0.76 eV, as in HSE06. That is also its band gap, to within 0.02 eV.", "The transition across r²SCAN+rVV10's least direct gap is weak: its Kane energy 2|p|²/m is 0.12 eV, as a mean over polarisations (0.35 along a, 0.00 along b and 0.00 along c). Several states lie at each end, and the Kane energy is summed over those at one end. No transition at that point up to 3.0 eV higher has a mean Kane energy of 1 eV. But absorption is strong just above that gap, so the transition across the least direct gap doesn't describe the edge.", "Some polarisation reaches 1 per μm at 0.76 eV, and at 1.01 eV all of them do, a spread of 0.25 eV. By axis, it is first reached at 0.76 eV along a, 0.87 eV along b and 0.90 eV along c.", "Up to 8 eV, the mean ε₂, smoothed by 0.1 eV, has peaks of 8.3 at 1.2 eV, 1.1 at 2.3 eV and 1.7 at 4.2 eV.", "Light of 589 nm lies above the direct gap, so the index there is the real part of a complex one, which we haven't tested and which can change fast with the wavelength. The mean index rises by 0.2082 from 656 to 486 nm, for an Abbe number of 4.2, which doesn't count, since the crystal absorbs at or near those wavelengths.", "Sunlight (AM1.5G) offers 57.6 mA/cm² above the band gap of 0.75 eV, of which a film 500 nm thick on a mirror, with no reflection at its front, absorbs 56.4. With only the radiative loss of a perfect absorber with that gap, a film's efficiency would be 24.5%.", "The order of its spins splits polarisations that the given structure makes alike, so the spread of the onsets is unsure, and the birefringence may owe something to that order.", "Where absorption is strong near so narrow a direct gap, a small error in that gap changes the index greatly, even at long wavelengths. So the index, the permittivity and any birefringence may be far off.", "The remaining notes are on the crystal's structure and ground state.", "The ground state's moments on plutonium are the spins alone, without the orbital moments that spin–orbit coupling brings. The real moments on plutonium, and their order, may be quite different, or they may vanish.", "The magnetic order is undecided, since the lowest states are too close to rank with confidence.", "The gap depends on the order: in r²SCAN+rVV10 and on the same k-points, another state, with a net moment of 12.0 μB per formula unit, has a gap that is 0.12 eV narrower."]}, "run_times": {"this_property": ["HSE06 single point with band energies, 2 runs (16 atoms, 24 k-points, bands at 7 k-points, spin-polarised): 8.5 to 13 min each on 32 vCPUs (Intel Xeon).", "PBEsol+U single point, 2 runs (16 atoms, 12 k-points, spin-polarised): 18 to 27 s each on 4 vCPUs (Intel Xeon).", "PBEsol+U search for the lowest filling of the orbitals (16 atoms, 12 k-points, spin-polarised, light settings): 26 s on 4 vCPUs (Intel Xeon).", "r²SCAN+rVV10 single point with independent-particle optics, 2 runs (16 atoms, 120 k-points, spin-polarised): 6.0 min (1 k-point for the optics, 74 empty bands) and 62 min (133 empty bands, k·p interpolation between the k-points) on 16 vCPUs (Intel Xeon).", "Together these used 29 vCPU-hours."]}}